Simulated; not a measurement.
{"formula": "C7H6BNO2", "space_group": "P2_1/c", "property": "electric field gradients and quadrupole couplings", "method": {"name": "r²SCAN+rVV10", "program": "dft", "known_error": "In our tests on 74 crystals, 83 quadrupole couplings of various elements lay typically 10% from the measured ones, and within 25% four times in five, though small ones can be far off."}, "notes": ["The gradients are for atoms at rest. Vzz is the tensor's principal value of largest size. A coupling is the size of eQVzz/h, for the isotope's tabulated quadrupole moment Q (Stone, IAEA, INDC(NDS)-0833, 2021). A site's number counts its element's sites in the structure's order.", "Our tests had no ²H, and no ¹⁴N in a molecule. Where water or a CH₃, NH₃ or NH₄ group turns, a measured coupling is an average, and can be far smaller.", "The remaining notes are on the crystal's structure and ground state.", "In a crystal of molecules, the gap in r²SCAN+rVV10 was typically 35 to 45% narrower than by G₀W₀ in our tests."], "structure": {"cell": {"a": 3.654, "b": 15.732, "c": 11.299, "beta": 91.46}, "sites": [["C", "4e", -0.0095, 0.2275, 0.1871], ["C", "4e", 0.0353, 0.5966, 0.8416], ["C", "4e", 0.1117, 0.1299, 0.7635], ["C", "4e", 0.1187, 0.2186, 0.7762], ["C", "4e", 0.1572, 0.7392, 0.9171], ["C", "4e", 0.171, 0.6508, 0.9308], ["C", "4e", 0.3202, 0.6152, 0.0367], ["H", "4e", 0.0062, 0.1592, 0.1981], ["H", "4e", 0.0508, 0.5286, 0.8555], ["H", "4e", 0.2329, 0.2456, 0.8573], ["H", "4e", 0.2615, 0.719, 0.4863], ["H", "4e", 0.4003, 0.5308, 0.2672], ["H", "4e", 0.4088, 0.0705, 0.037], ["B", "4e", 0.2724, 0.0722, 0.8657], ["O", "4e", 0.2964, 0.1066, 0.9753], ["O", "4e", 0.3915, 0.5096, 0.3484], ["N", "4e", 0.4387, 0.5856, 0.1233]], "relaxed_in": "r²SCAN+rVV10", "starting_structure": "a measured one from the Crystallography Open Database"}, "values": {"sites": {"C1": {"Vzz_1e21_V_per_m2": 3.16, "asymmetry": 0.06}, "C2": {"Vzz_1e21_V_per_m2": 3.27, "asymmetry": 0.31}, "C3": {"Vzz_1e21_V_per_m2": 3.55, "asymmetry": 0.48}, "C4": {"Vzz_1e21_V_per_m2": 3.78, "asymmetry": 0.05}, "C5": {"Vzz_1e21_V_per_m2": 3.51, "asymmetry": 0.29}, "C6": {"Vzz_1e21_V_per_m2": -2.09, "asymmetry": 0.06}, "C7": {"Vzz_1e21_V_per_m2": -4.04, "asymmetry": 0.04}, "H1": {"Vzz_1e21_V_per_m2": 2.88, "asymmetry": 0.05, "isotope": "2H", "quadrupole_coupling_size_MHz": 0.199, "highest_NQR_line_MHz": 0.152}, "H2": {"Vzz_1e21_V_per_m2": 2.8, "asymmetry": 0.08, "isotope": "2H", "quadrupole_coupling_size_MHz": 0.194, "highest_NQR_line_MHz": 0.149}, "H3": {"Vzz_1e21_V_per_m2": 2.87, "asymmetry": 0.04, "isotope": "2H", "quadrupole_coupling_size_MHz": 0.198, "highest_NQR_line_MHz": 0.15}, "H4": {"Vzz_1e21_V_per_m2": 2.8, "asymmetry": 0.07, "isotope": "2H", "quadrupole_coupling_size_MHz": 0.194, "highest_NQR_line_MHz": 0.149}, "H5": {"Vzz_1e21_V_per_m2": 3.5, "asymmetry": 0.07, "isotope": "2H", "quadrupole_coupling_size_MHz": 0.242, "highest_NQR_line_MHz": 0.186}, "H6": {"Vzz_1e21_V_per_m2": 3.38, "asymmetry": 0.07, "isotope": "2H", "quadrupole_coupling_size_MHz": 0.234, "highest_NQR_line_MHz": 0.18}, "B": {"Vzz_1e21_V_per_m2": 3.02, "asymmetry": 0.36, "Vzz_axis": "at 90° to its shortest bond (to O)", "isotope": "11B", "quadrupole_coupling_size_MHz": 2.97, "highest_NQR_line_MHz": 1.51}, "O1": {"Vzz_1e21_V_per_m2": 10.3, "asymmetry": 0.01, "isotope": "17O", "quadrupole_coupling_size_MHz": 6.37, "highest_NQR_line_MHz": 1.91}, "O2": {"Vzz_1e21_V_per_m2": 10.4, "asymmetry": 0.36, "isotope": "17O", "quadrupole_coupling_size_MHz": 6.45, "highest_NQR_line_MHz": 1.89}, "N": {"Vzz_1e21_V_per_m2": -6.87, "asymmetry": 0.24, "isotope": "14N", "quadrupole_coupling_size_MHz": 3.4, "highest_NQR_line_MHz": 2.75}}}, "ground_state": {"method": "r²SCAN+rVV10", "program": "dft", "energy_above_hull_meV_per_atom": 244, "magnetic_order": "none"}, "notes_on_the_results": {"notes": ["By Löwdin's projections, B's p orbital along the axis of Vzz holds 0.49 electrons, and the two across it 0.66 each on average. These counts move charge from anions to cations, so they compare only between sites with like neighbours, and to about 0.03 electron. In our tests an imbalance of under 0.2 electron followed the gradient poorly.", "The remaining notes are on the crystal's structure and ground state.", "Its volume ends 8% smaller than in the measured structure from which it began. The calculation leaves out thermal and zero-point expansion."]}, "run_times": {"this_property": ["r²SCAN+rVV10 single point with electric field gradients (68 atoms, 60 k-points): 26 s on 16 vCPUs (Intel Xeon).", "r²SCAN+rVV10 single point (68 atoms, 60 k-points): 32 s on 16 vCPUs (AMD EPYC).", "Together these used 15 vCPU-minutes."]}}